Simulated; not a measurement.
{"formula": "Ag3F", "space_group": "P2_1/m", "property": "relaxed structure and formation energy", "method": {"name": "r²SCAN", "program": "dft", "known_error": "On compounds other than oxides and halides in our tests, it missed measured formation enthalpies by 0.06 eV per atom and volumes by 1.6% on average. Its competing phases and elements may have used any of our builds. Put on one zero, their energies agreed within 0.13 meV per atom in nine of ten, but about one magnetic run in fifty ended in another state."}, "notes": ["A learned potential took the relaxation's first steps, and DFT finished it. No distortion of lower symmetry was looked for, except any that an order of spins or orbitals brings, so the crystal may be unstable against one.", "The hull is built from a list of measured and predicted phases of these elements, in the same method. Most of those were relaxed by a learned potential and then loosely by DFT, which in a few left the potential's cell as it was.", "In our tests the cohesive energies of 22 transition metals missed by 0.4 eV per atom on average, and a compound carries its elements' errors in proportion.", "The states at the Fermi level are averaged over about 0.1 eV.", "A label such as Ag1 counts that element's sites, in the structure's order.", "The formation energy is relative to fcc Ag and F₂ molecules."], "structure": {"cell": {"a": 5.888, "b": 2.947, "c": 7.467, "beta": 107.11}, "sites": [["Ag", "2e", 0.0697, 0.25, 0.3492], ["Ag", "2e", 0.575, 0.25, 0.3711], ["Ag", "2e", 0.783, 0.25, 0.9287], ["F", "2e", 0.3305, 0.25, 0.8542]], "relaxed_in": "r²SCAN", "before_relaxation": {"source": "a calculated one from the Alexandria database", "space_group": "P2_1/m", "cell": {"a": 5.996, "b": 2.976, "c": 7.633, "beta": 107.27}, "sites": [["Ag", "2e", 0.0715, 0.25, 0.3497], ["Ag", "2e", 0.5731, 0.25, 0.3706], ["Ag", "2e", 0.7827, 0.25, 0.9274], ["F", "2e", 0.3222, 0.25, 0.8501]]}}, "values": {"formation_energy_eV_per_atom": -0.576, "energy_above_hull_meV_per_atom": 59, "cohesive_energy_eV_per_atom": 2.95, "band_gap_eV": 0.0, "states_at_fermi_level_per_eV_per_atom": 0.17, "unenhanced_sommerfeld_coefficient_mJ_per_K2_per_mol_of_atoms": 0.4, "density_g_per_cm3": 9.19, "volume_Å3_per_atom": 15.48, "magnetic_order": "none", "dimensions_of_bonding": 3, "is_polar": false, "nearest_neighbours_Å": {"Ag–F": 2.42}, "neighbours": {"Ag1": "2 F at 2.82 Å and 11 Ag at 2.88 to 3.10 Å", "Ag2": "2 F at 2.42 Å (75° apart) and 10 Ag at 2.77 to 2.97 Å", "Ag3": "3 F (2 at 2.43 and 1 at 2.56 Å) and 9 Ag at 2.87 to 3.10 Å", "F": "7 Ag at 2.42 to 2.82 Å"}, "lowest_mixture_of_other_formulas": [{"formula": "Ag2F", "space_group": "P-3m1", "share_of_atoms": 0.75, "formation_energy_eV_per_atom": -0.847, "structure_is_from": "the Materials Project"}, {"formula": "Ag", "share_of_atoms": 0.25}], "energy_above_that_mixture_meV_per_atom": 59}, "notes_on_the_results": {"notes": ["Through their 2 F, Ag1 and Ag2 each share edges with 2 Ag, and corners with 8 Ag (Ag–F–Ag 63 to 177°). Through its 3 F, Ag3 shares edges with 4 Ag, and corners with 10 Ag (Ag–F–Ag 73 to 177°).", "Another structure of this formula, one from the Materials Project in space group P6_3/mmc, lies 182 meV per atom above the crystal.", "No lower state came from starting with parallel spins."]}, "run_times": {"relaxation_and_ground_state": ["The learned potential PET-MAD, first guess at the structure, which DFT may not use (8 atoms): 12 s on 4 vCPUs (AMD EPYC).", "r²SCAN single point, 4 runs (8 atoms): from 11 s (72 k-points, spin-polarised) to 17 s (240 k-points, spin-polarised, light settings) on 4 vCPUs (AMD EPYC), summing to 55 s.", "r²SCAN single point (8 atoms, 720 k-points): 14 s on 16 vCPUs (AMD EPYC).", "r²SCAN relaxation (8 atoms, 320 k-points, 6 steps): 15 s on 16 vCPUs (AMD EPYC).", "r²SCAN single point with band energies (8 atoms, 336 k-points, bands at 476 k-points): 13 s on 16 vCPUs (AMD EPYC).", "Together these used 16 vCPU-minutes."]}}